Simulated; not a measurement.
{"formula": "CsRbVS3", "space_group": "C2/m", "property": "spin–orbit splittings at the band edges", "method": {"name": "r²SCAN with spin–orbit coupling", "program": "dft", "known_error": "In our tests on 11 semiconductors with no atom heavier than tellurium, r²SCAN's split-off energies were typically 5% under the measured ones (in Carrier and Wei, arXiv:cond-mat/0403409), while its gaps are usually too narrow, and its spin splittings have had only one test against measurement (Sakano et al., arXiv:1205.3005)."}, "notes": ["The bands, and so the gap, were made self-consistent with spin–orbit coupling, with no atom moved.", "The crystal has an inversion, which with time reversal keeps every level twofold, so no band's spins are split.", "Coordinates of k are in the reciprocal axes of the conventional cell."], "caution": "The crystal's structure or ground state is in some doubt; see the notes after the results.", "structure": {"cell": {"a": 13.49, "b": 7.053, "c": 9.813, "beta": 127.01}, "sites": [["Cs", "4i", 0.2077, 0, 0.8191], ["Rb", "4i", 0.4192, 0, 0.6483], ["V", "4i", 0.108, 0, 0.1674], ["S", "4g", 0, 0.2478, 0], ["S", "4i", 0.1107, 0, 0.3877], ["S", "4i", 0.2926, 0, 0.236]], "relaxed_in": "r²SCAN+rVV10", "starting_structure": "a calculated one from the Open Quantum Materials Database"}, "values": {"r²SCAN_gap_without_the_coupling_eV": 0.89, "r²SCAN_gap_with_the_coupling_eV": 0.89, "valence_top_at": "zone-boundary point k = (0.5, 0.5, −0.5)", "conduction_bottom_at": "Γ", "valence_spin_splitting_meV": 0, "valence_spin_splitting_coefficient_α_eV_Å": 0, "conduction_spin_splitting_meV": 0, "conduction_spin_splitting_coefficient_α_eV_Å": 0}, "ground_state": {"method": "r²SCAN+rVV10", "program": "dft", "energy_above_hull_meV_per_atom": 0, "magnetic_order": "none"}, "notes_on_the_results": {"notes": ["Without the coupling, neither edge is a threefold level that lies clear of the other bands, so no split-off energy is given.", "The remaining notes are on the crystal's structure and ground state.", "The crystal's relaxation began in space group P-1 with 12 atoms in the primitive cell, and ended within 0.03 Å of the higher symmetry of space group C2/m.", "At its size, the gap in r²SCAN+rVV10 is typically 20 to 40% too narrow, by our tests, and can be under half the real one."]}, "run_times": {"this_property": ["r²SCAN single point (12 atoms, 36 k-points): 14 s on 4 vCPUs (Intel Xeon).", "r²SCAN single point (12 atoms, 120 k-points): 11 s on 16 vCPUs (Intel Xeon).", "r²SCAN single point with band energies, 3 runs (12 atoms, 80 k-points): from 14 s (bands at 202 k-points) to 17 s (bands at 15 k-points) on 16 vCPUs, summing to 47 s.", "r²SCAN+SOC single point with band energies (12 atoms, 48 k-points, with a search for the band edges over many further k-points): 23 s on 16 vCPUs (Intel Xeon).", "Together these used 23 vCPU-minutes."]}}